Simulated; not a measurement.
{"formula": "LaGaF6", "space_group": "Fm-3m", "property": "phonon spectrum", "method": {"name": "harmonic phonons by finite displacements in r²SCAN", "program": "Our DFT code for the forces and phonopy 4.13 for the interpolation, with our own scripts for the force constants and sums", "known_error": "In our tests of r²SCAN, 11 of 136 crystals with a measured structure had an imaginary mode, and in 7 crystals whose lowest mode was at 20i to 73i cm⁻¹, VASP's lay within 9 cm⁻¹ of it."}, "notes": ["The force constants are from frozen waves at 8 distinct wavevectors, on a superlattice that is at least 23 Å across.", "The LO–TO splitting is from Born charges and ε∞ found by perturbation theory in our DFT code with r²SCAN.", "The zone's boundary is listed only where a wave doubles the cell.", "The dispersion's lines are in the reciprocal axes of the conventional cell, and run from Γ up to the wave that doubles the primitive cell. A point with * is interpolated, which is least sure for the lowest branches, and can make a real mode imaginary. At ζ = 0 the longitudinal modes have their shift for that direction.", "A negative frequency is an imaginary one.", "The remaining notes are on the crystal's structure and ground state.", "The gap of a halide in r²SCAN is typically 25 to 35% too narrow, by our tests."], "caution": "Some of these results are doubtful; see the notes after them.", "structure": {"cell": {"a": 8.439}, "sites": [["La", "4a", 0, 0, 0], ["Ga", "4b", 0.5, 0.5, 0.5], ["F", "24e", 0.2761, 0, 0]], "relaxed_in": "r²SCAN", "starting_structure": "a calculated one from the Alexandria database"}, "values": {"has_imaginary_modes": true, "most_imaginary_frequency_cm-1": -28, "most_imaginary_at": "Γ", "highest_frequency_cm-1": 626, "optical_frequencies_at_gamma_cm-1": [-28, -28, -28, 148, 148, 148, 157, 157, 157, 248, 248, 248, 286, 286, 286, 412, 412, 489, 489, 489, 626], "frequencies_at_zone_boundary_cm-1": {"X": [-26, 38, 38, 69, 84, 84, 150, 150, 152, 153, 157, 157, 225, 225, 253, 300, 300, 328, 412, 487, 488, 488, 535, 609], "L": [34, 46, 46, 114, 114, 140, 140, 141, 153, 162, 165, 165, 234, 234, 251, 274, 274, 304, 394, 394, 500, 500, 612, 613]}, "dispersion_cm-1": {"(ζ, 0, 0)": {"ζ = 0": [-28, -28, -28, 0, 0, 0, 148, 148, 148, 157, 157, 219, 249, 249, 249, 286, 286, 296, 412, 412, 489, 489, 599, 626], "ζ = 1/6*": [-28, -20, -20, 13, 13, 49, 148, 148, 148, 157, 157, 213, 247, 247, 249, 288, 288, 295, 412, 413, 489, 489, 598, 626], "ζ = 1/4*": [-28, 1, 1, 18, 18, 72, 148, 149, 149, 157, 157, 206, 244, 244, 249, 289, 289, 294, 411, 415, 489, 489, 597, 625], "ζ = 1/2": [-27, 28, 28, 48, 48, 126, 150, 153, 153, 156, 156, 165, 236, 236, 251, 294, 294, 299, 412, 433, 488, 488, 584, 619], "ζ = 3/4*": [-26, 35, 35, 74, 74, 106, 149, 152, 152, 152, 156, 156, 228, 228, 252, 298, 298, 318, 412, 462, 488, 488, 559, 612], "ζ = 1": [-26, 38, 38, 69, 84, 84, 150, 150, 152, 153, 157, 157, 225, 225, 253, 300, 300, 328, 412, 487, 488, 488, 535, 609]}, "(ζ, ζ, 0)": {"ζ = 0": [-28, -28, -28, 0, 0, 0, 148, 148, 148, 157, 157, 219, 249, 249, 249, 286, 286, 296, 412, 412, 489, 489, 599, 626], "ζ = 1/4*": [-13, 14, 23, 26, 68, 80, 146, 151, 154, 155, 157, 204, 245, 245, 245, 278, 292, 297, 403, 414, 489, 494, 600, 623], "ζ = 1/2": [42, 43, 46, 53, 114, 134, 137, 152, 155, 156, 159, 168, 236, 237, 240, 274, 298, 306, 394, 426, 488, 500, 597, 613], "ζ = 3/4*": [22, 63, 71, 76, 80, 92, 146, 151, 153, 154, 156, 167, 228, 229, 244, 289, 300, 321, 403, 453, 488, 494, 572, 608], "ζ = 1": [-26, 38, 38, 69, 84, 84, 150, 150, 152, 153, 157, 157, 225, 225, 253, 300, 300, 328, 412, 487, 488, 488, 535, 609]}, "(ζ, ζ, ζ)": {"ζ = 0": [-28, -28, -28, 0, 0, 0, 148, 148, 148, 157, 157, 219, 249, 249, 249, 286, 286, 296, 412, 412, 489, 489, 599, 626], "ζ = 1/8*": [-22, -18, -18, 36, 36, 45, 147, 149, 149, 157, 157, 215, 246, 246, 249, 285, 285, 298, 409, 409, 490, 490, 600, 625], "ζ = 1/4": [12, 26, 26, 70, 70, 87, 145, 150, 150, 159, 159, 203, 242, 242, 249, 281, 281, 300, 403, 403, 495, 495, 603, 622], "ζ = 3/8*": [29, 42, 42, 99, 99, 124, 142, 146, 146, 164, 164, 184, 237, 237, 250, 276, 276, 303, 397, 397, 498, 498, 607, 617], "ζ = 1/2": [34, 46, 46, 114, 114, 140, 140, 141, 153, 162, 165, 165, 234, 234, 251, 274, 274, 304, 394, 394, 500, 500, 612, 613]}}, "density_of_states": {"bin_width_cm-1": 40, "percent_of_modes": [5, 12, 6, 21, 6, 8, 7, 10, 0, 2, 5, 1, 8, 0, 3, 5], "percent_imaginary": 1.3}, "mean_frequency_cm-1": null, "zero_point_energy_meV_per_atom": null, "vibrational_entropy_J_per_K_mol_atoms": null, "isochoric_heat_capacity_J_per_K_mol_atoms": null}, "ground_state": {"method": "r²SCAN", "program": "our DFT code", "energy_above_hull_meV_per_atom": 82, "magnetic_order": "none"}, "notes_on_the_results": {"notes": ["There are imaginary modes at 3 of the 8 wavevectors that were calculated. The lowest calculated mode is 28i cm⁻¹ at Γ. It has 100% of its kinetic energy on F. F moves furthest. So the crystal would distort at 0 K, unless zero-point motion prevents it. Heat can make such a structure stable, which harmonic phonons can't show.", "The optical frequencies at Γ are without the shift of the longitudinal modes, which takes none above the highest.", "The sums over the modes don't count as values, since they need every mode to be real. With every imaginary mode, which is 1.3% of all, taken as a real one of the same size, the sums over the zone give a mean frequency of 248 cm⁻¹, a zero-point energy of 46.0 meV per atom, and at 298 K an entropy of 29.9 and a heat capacity of 21.5 J/(K·mol of atoms). The lowest gap in the spectrum runs from 219 to 225 cm⁻¹."]}, "run_times": {"this_property": ["Our DFT code, r²SCAN single point, 12 runs: from 5 s (8 atoms, 4×4×4 k-mesh) to 21 s (16 atoms, 32 k-points) on 4 vCPUs (AMD EPYC), summing to 2.9 min.", "Our DFT code, r²SCAN single point, 20 runs (32 atoms, 16 k-points): 10 to 15 s each on 16 vCPUs (AMD EPYC), summing to 4.2 min.", "Our DFT code, r²SCAN DFPT permittivity and Born charges with their ground state (8 atoms, 4×4×4 k-mesh, further k-points of its own for the field's response): 14 s on 4 vCPUs (AMD EPYC).", "phonopy, phonon spectrum and thermal properties from given force constants (8 atoms): 2 s on 4 vCPUs (AMD EPYC).", "phonopy, phonon density of states from given force constants (8 atoms): 3 s on 4 vCPUs (AMD EPYC).", "phonopy, phonon dispersion from given force constants (8 atoms): 1 s on 4 vCPUs (AMD EPYC).", "Together these used 79 vCPU-minutes."]}}